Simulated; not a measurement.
{"formula": "CuSe6Br2", "space_group": "P-1", "property": "magnetic ground state among collinear orders", "method": {"name": "r²SCAN+rVV10", "program": "dft", "known_error": "On insulators without a U in our tests, it told rightly whether a magnet has a net moment or is an antiferromagnet in 124 of 135, missed measured ordered moments by 0.4 μB on average, and gave an order to 9 of 22 that really have none. Its competing phases and elements may have used any of our builds. Put on one zero, their energies agreed within 0.13 meV per atom in nine of ten, but about one magnetic run in fifty ended in another state."}, "notes": ["The moments are spins alone, and a site's is that within a sphere whose radius is about 0.4 of its atom's shortest bond.", "A label such as Se2 counts that element's sites, in the structure's order.", "r²SCAN binds monovalent Cu in halides too weakly against divalent Cu and the metal, by 0.3 to 0.5 eV for each Cu atom in our tests against measurement. So it makes the real CuCl, CuBr and CuI unstable, and halides with less Cu too stable.", "Without a U, the gap in r²SCAN+rVV10 of a compound with moments on an open d shell can be several times too narrow."], "caution": "Some of these results are doubtful; see the notes after them.", "values": {"magnetic_order": "antiferromagnetic", "kind_of_order_is_decided_in_this_method": true, "net_moment_μB_per_formula_unit": 0.0, "site_moments_μB": {"Cu": [0.39, -0.39], "Se2": [0.08, -0.08], "Br": [0.08, -0.08]}, "list_of_orders": [{"order": "the ground state's order (spins opposed in none of the Cu–Cu pairs at 4.15 Å, all at 7.73 Å and none at 7.98 Å)", "energy_meV_per_magnetic_atom": -14.1}, {"order": "spins opposed in none of the Cu–Cu pairs at 4.15 Å, all at 7.73 Å and all at 7.98 Å", "energy_meV_per_magnetic_atom": -8.3}, {"order": "spins opposed in all of the Cu–Cu pairs at 4.15 Å, none at 7.73 Å and all at 7.98 Å", "energy_meV_per_magnetic_atom": -8.2}, {"order": "spins opposed in all of the Cu–Cu pairs at 4.15 Å, none at 7.73 Å and none at 7.98 Å", "energy_meV_per_magnetic_atom": -5.7}, {"order": "parallel spins", "energy_meV_per_magnetic_atom": 0}]}, "structure": {"cell": {"a": 4.142, "b": 7.721, "c": 7.976, "alpha": 66.62, "beta": 88.51, "gamma": 83.26}, "sites": [["Cu", "1a", 0, 0, 0], ["Se", "2i", 0.087, 0.5177, 0.7646], ["Se", "2i", 0.1517, 0.7265, 0.2827], ["Se", "2i", 0.1649, 0.2226, 0.4834], ["Br", "2i", 0.4319, 0.8519, 0.8693]], "relaxed_in": "r²SCAN+rVV10", "starting_structure": "a calculated one, made by putting other elements into a structure from the Materials Project or the Crystallography Open Database and relaxing it with the learned potential PET-OMat"}, "ground_state": {"method": "r²SCAN+rVV10", "program": "dft", "energy_above_hull_meV_per_atom": 9}, "notes_on_the_results": {"notes": ["By their coarse meshes of k-points, the list's energies can be several meV off.", "Spins are parallel out to 4.14 Å, and opposed in all of the Cu–Cu pairs at 7.72 Å and in none at 7.98 Å. The spins form alternating (010) layers, 7.0 Å apart.", "This is the lowest state found from 13 collinear starts. The list's distances and energies, per Cu, are from rougher runs with fewer k-points, on the structure relaxed from parallel spins. With the two compared states relaxed and with the full k-points, this state lies 12.8 meV per Cu below parallel spins. The list leaves out further states, from −5.7 up."]}}